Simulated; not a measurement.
{"formula": "HfSiO4", "space_group": "I4_1/a", "property": "surface energy and band edges", "of": {"face": "(0 0 1)", "termination": "2 O, with HfSi at 0.81 Å beneath it as cut"}, "method": {"name": "r²SCAN on a slab, with HSE06 for the band edges that are marked so", "program": "dft", "known_error": "In our tests on ten faces, ionisation energies were on average 0.4 eV off in HSE06 and 0.8 in r²SCAN, and up to 1.1 and 1.7 too low (MgO), and seven faces' affinities 0.3 and 0.4 eV off on average, and up to 0.9 and 1.2; the surface energy is untested."}, "notes": ["The band edges are the crystal's own, and leave out the face's states in the gap.", "The cut breaks 18.0 Hf–O (2.26 Å) bonds per nm², for the two new faces together.", "The slab is bare and stoichiometric. A learned potential (PET-OMat) chose its cut and starting positions, from which r²SCAN relaxed it, with its middle held. A reconstruction may have been missed.", "The values leave out spin–orbit coupling.", "The remaining notes are on the crystal's structure and ground state.", "The gap in r²SCAN is typically 20 to 30% too narrow, by our tests."], "values": {"surface_energy_J_per_m2": 1.19, "ionisation_energy_eV": 8.05, "electron_affinity_eV": 2.58, "ionisation_energy_hse06_eV": 8.85, "electron_affinity_hse06_eV": 2.12, "gap_at_face_eV": 5.21, "filled_surface_states_above_valence_top_eV": 0.25, "tensile_surface_stress_averaged_over_directions_N_per_m": 4.1, "outer_atoms_move_out_from_slab_middle_A": {"O": 0.03}}, "structure": {"origin_choice": 2, "cell": {"a": 4.72, "c": 10.461}, "sites": [["Hf", "4a", 0, 0.25, 0.125], ["Si", "4b", 0, 0.25, 0.625], ["O", "16f", 0.1577, 0.0103, 0.2975]], "relaxed_in": "r²SCAN", "starting_structure": "a calculated one from the Alexandria database", "slab": {"atoms": 36, "thickness_A": 15.7, "surface_cell": {"a": 4.72, "b": 4.72, "gamma": 90.0}}}, "ground_state": {"method": "r²SCAN", "program": "dft", "energy_above_hull_meV_per_atom": 71, "magnetic_order": "none"}, "notes_on_the_results": {"notes": ["The remaining notes are on the crystal's structure and ground state.", "The crystal lies 71 meV per atom above another structure of this formula, a measured one (COD 9000852) in space group I4_1/amd."]}, "run_times": {"this_property": ["The learned potential PET-OMat, first guess at the structure, which DFT may not use (12 atoms): 8 s on 4 vCPUs (AMD EPYC).", "The learned potential PET-OMat, screening and relaxations of candidate slabs, 3 runs (at most 128 atoms): from 2.4 min (1 face) to 8.8 min (12 faces) on 16 vCPUs (AMD EPYC), summing to 15 min.", "r²SCAN relaxation in a fixed cell, 8 runs (cell with vacuum): from 14 s (24 atoms, 16 k-points, 4 steps) to 68 s (36 atoms, 12 k-points, 6 steps) on 16 vCPUs (Intel Xeon), summing to 4.3 min.", "r²SCAN single point, 8 runs: from 6 s (12 atoms, 5×5×5 k-mesh) to 20 s (24 atoms, 25 k-points, cell with vacuum) on 4 vCPUs (Intel Xeon), summing to 1.8 min.", "r²SCAN single point, 7 runs (cell with vacuum): from 14 s (36 atoms, 25 k-points) to 1.9 min (72 atoms, 16 k-points) on 16 vCPUs (Intel Xeon), summing to 4.8 min.", "r²SCAN single point with band energies, 4 runs (cell with vacuum): from 40 s to 2.8 min (both of those: 60 atoms, 20 k-points, bands at 29 k-points) on 16 vCPUs (Intel Xeon), summing to 5.8 min.", "r²SCAN single point with band energies, 2 runs (12 atoms, bands at 1 k-point): 4 s (4×4×4 k-mesh) and 4 s (75 k-points) on 4 vCPUs (Intel Xeon).", "HSE06 single point with band energies (12 atoms, 4×4×4 k-mesh, bands at 3 k-points): 15 s on 16 vCPUs (AMD EPYC).", "HSE06 single point, 4 runs (cell with vacuum): from 20 s (24 atoms, 9 k-points) to 45 s (48 atoms, 4 k-points) on 16 vCPUs (Intel Xeon), summing to 2.1 min.", "Together these used 8.8 vCPU-hours.", "These runs were for 4 cuts of its faces together."]}}